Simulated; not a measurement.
{"formula": "Ba2SrO3", "space_group": "Fddd", "property": "large polarons", "method": {"name": "r²SCAN, by Fröhlich's model and Feynman's solution of it, from the band masses, the Born charges and the vibrations at Γ", "program": "dft", "known_error": "In our tests on six simple semiconductors and halides, the electrons' coupling lay within 20% of the value that follows from measurements in five (listed by Devreese, arXiv:cond-mat/0004497) and was half of it in CuCl (whose measured phonon we took from memory), and holes, edges of d or f bands and compounds of Pb, Bi or Po weren't tested."}, "notes": ["Masses are in electron masses, at the polar phonons' energy from each band edge, and α is the Fröhlich coupling. The model leaves out short-range forces, which can trap a carrier whatever its α.", "Here k is in the reciprocal vectors of the cell that is given.", "The remaining notes are on the crystal's structure and ground state.", "The gap in r²SCAN is typically 20 to 30% too narrow, by our tests."], "values": {"electron_frohlich_coupling": null, "electron_polaron_binding_meV": null, "electron_polaron_mass_m_e": null, "hole_frohlich_coupling": null, "hole_polaron_binding_meV": null, "hole_polaron_mass_m_e": null, "mean_longitudinal_polar_phonon_meV": 51}, "structure": {"origin_choice": 2, "cell": {"a": 7.67, "b": 10.831, "c": 22.971}, "sites": [["Ba", "16g", 0.125, 0.125, 0.0405], ["Ba", "16g", 0.125, 0.125, 0.3771], ["Sr", "16g", 0.125, 0.125, 0.5422], ["O", "16e", 0.3887, 0.125, 0.125], ["O", "32h", 0.1187, 0.3687, 0.7116]], "relaxed_in": "r²SCAN", "starting_structure": "a calculated one from the Alexandria database"}, "ground_state": {"method": "r²SCAN", "program": "dft", "energy_above_hull_meV_per_atom": 19, "magnetic_order": "none"}, "notes_on_the_results": {"notes": ["ε∞ is 3.79 and ε₀ is 37.7, and 1/ε∞ − 1/ε₀, as a mean over directions, is 0.237. The longitudinal polar modes that screen most lie at about 51 meV.", "Electrons, at the zone-boundary point k = (0, 1, 0): the conductivity mass is 0.54, and α uses ⟨√m⟩² = 0.55, over 2 bands. Summed over the polar modes, α is 2.89, and with a mean phonon of 51 meV the length √(ħ/2mω) is 11.6 Å. The polaron is bound by 154 meV, and its mass is 1.0. The bands' mixing, which is left out, would make the polaron heavier. None of these numbers for the electrons counts as a value, since in r²SCAN another valley at Γ, or a flat stretch of the band, lies within 0.05 eV of their edge, and the model leaves that out.", "Holes, at Γ: the conductivity mass is 1.0, and α uses ⟨√m⟩² = 1.8. Summed over the polar modes, α is 5.20, and with a mean phonon of 51 meV the length √(ħ/2mω) is 6.4 Å. The polaron is bound by 288 meV, and its mass is 26. With the band's anisotropy, the coupling is taken to add to the polaron's mass as α = 7.72 would in a round band. By direction and band, the masses run from about 0.39 to 13 or more, so one mass stands for them only roughly. The polaron's mass is unsure, since at so strong a coupling it rises steeply with any error in α, and the carrier may trap itself. None of these numbers for the holes counts as a value, since in r²SCAN another valley at the zone-boundary point k = (0, 1, 0), or a flat stretch of the band, lies within 0.05 eV of their edge, and the model leaves that out."]}, "run_times": {"this_property": ["r²SCAN DFPT Γ-point phonons, permittivity and Born charges with their ground state (24 atoms, 32 k-points, further k-points of its own for the field's response): 73 s on 16 vCPUs (Intel Xeon).", "r²SCAN single point with band energies, 4 runs (24 atoms, 25 k-points): from 8 s to 18 s (both of those: bands at 56 k-points) on 16 vCPUs, summing to 46 s.", "r²SCAN single point with band energies, 2 runs (24 atoms, 25 k-points, bands at 4 k-points): 17 s each on 4 vCPUs (Intel Xeon).", "Together these used 34 vCPU-minutes."]}}